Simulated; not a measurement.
{"material": "amorphous SiO₂/largely crystalline HfO₂ with an oxide layer of 75% Sn and 25% Sc", "family": "dipole layers between amorphous silica and largely crystalline hafnia", "design": {"dopant": "Sc", "codopant": "Sn", "share": 75}, "added_cations_1e14_per_cm2": {"Sc": 1.81, "Sn": 5.44}, "method": "Learned potentials made this structure. NEP89 quenched the two films, and PET-MAD relaxed them, and then, with every mass set to 25 u, melted the middle of the stack at 5000 K, held it at 3200 K for 4.5 ps, cooled it to 1400 K in 9 ps and then to 100 K, and relaxed it. r²SCAN at 500 eV (PAW, Γ point, dipole correction) then relaxed it for up to 12 steps, towards 0.12 eV/Å. Atoms tagged 0 stayed where the potentials put them, and those tagged 2 moved as one body. The undoped stacks' and crystalline oxides' values were calculated beforehand in the DFT code, with the same PAW files. A threshold shift is the vacuum step of a blank, which is the same stack with a layer of HfO₂, less this stack's.", "check_against_measurements": "This method missed its check: for six elements, differences between mean shifts were 0.32 V off, where 0.25 was allowed and predicting no change gives 0.44. That supports a large change's direction, and not its size. The other quantities are unchecked. Measured with Sc alone, in other stacks: −0.05 V for a whole film of its oxide, with fixed charge taken out (Adachi et al., ECS Transactions 11(4), 157, 2007). No measured shift was compared for Sn.", "limits": "There is no silicon channel, gate metal or fixed charge, and the layer was put at the interface by hand. The potentials have no explicit long-range electrostatics. PET-MAD's energies favour large dipoles more than r²SCAN's do, so it probably exaggerates differences between layers. The slab's free faces can set its gap. The melt's height is fixed by an assumed volume for each oxide, which the added thickness mostly repeats.", "note": "This is one small glass. Its step scatters from glass to glass by 0.6 to 1.2 V, depending on the layer, so only the mean of many is a prediction. A state's shares are as the DFT code divides it among the atoms, and another division would give other shares.", "zero_of_the_shifts": "The blank only adds HfO₂ to HfO₂, which should shift nothing, yet its vacuum step lies 0.26 ± 0.05 V from that of the stack with no layer, for an unknown cause. So the zero of these shifts is unsure by about that much, and those from the blank were mostly more negative than the measured ones. This layer's mean shift is negative from the blank and positive from the stack with no layer, so the calculation doesn't show which way it moves a threshold.", "threshold_shift_of_all_cells_V": {"mean": -0.063, "standard_error": 0.071, "cells": 120, "mean_from_the_stack_with_no_layer": 0.221}, "r2SCAN": {"vacuum_step_hafnia_less_silica_eV": -2.187, "slab_gap_eV": 3.346, "highest_filled_state_shares": {"Si": 0.03, "O": 0.95, "Hf": 0.0, "Sn": 0.01, "Sc": 0.0}, "lowest_empty_state_shares": {"Si": 0.05, "O": 0.59, "Hf": 0.02, "Sn": 0.34, "Sc": 0.01}, "threshold_shift_V": 0.582, "largest_force_left_eV_per_angstrom": 0.069, "dopants": {"Sc": {"effective_coordination_number": 5.19, "oxygen_bond_angstrom": 2.101, "share_of_its_oxygens_on_Si": 0.08, "share_of_its_oxygens_on_Hf": 0.83}, "Sn": {"effective_coordination_number": 4.57, "oxygen_bond_angstrom": 1.988, "share_of_its_oxygens_on_Si": 0.56, "share_of_its_oxygens_on_Hf": 0.48}}, "Si_O_Si_bridges": 39, "oxygens_on_one_Si": 18, "O_O_bonds": 0}, "structure_from_the_learned_potentials": {"cell_angstrom": [10.5, 10.5, 29.0], "elements": "Si Si O O Si O O Si O Si Si Si O O O O Si Si O O O O Si O O O O O Si O Si O O O O O Si O Si O Si O O O O O O O O O Si O Si Si Si Si O Si O O O O O Si Si O O O O O O Si O Hf O Hf O O O O O O O O O Hf O Hf Hf O O O O O O Hf Hf O Hf Hf O O O O O O Hf Hf O Hf Hf Hf O O Hf O Hf O O Hf O Hf O O Hf Hf O Hf O O O O O O Hf O O O O Hf O Hf O O Sn O Sn Sc Sc O O O O Sn O O O O Sn Sn O O Sn O O O O", "tags": "01100001000110100010110101011010010101101011100000010111000111101101010122212111112121121221121211112112222111212221222222221211222111221122111111111111111111111111111", "positions_angstrom": [[4.136, 7.156, 6.388], [5.042, 2.43, 15.789], [7.757, 2.252, 10.875], [8.192, 3.64, 8.706], [0.783, 10.255, 6.04], [3.46, 0.611, 9.072], [5.888, 6.121, 8.606], [4.004, 6.382, 11.714], [10.328, 5.417, 7.984], [1.398, 2.364, 6.533], [1.23, 7.497, 5.959], [5.83, 7.092, 14.199], [0.487, 3.478, 16.093], [1.045, 3.868, 6.109], [2.645, 2.838, 10.134], [9.166, 0.664, 8.905], [3.33, 0.616, 7.464], [4.938, 7.411, 9.003], [4.945, 6.365, 13.035], [4.761, 0.127, 6.925], [6.228, 0.9, 12.424], [5.123, 6.992, 15.693], [5.347, 4.935, 7.584], [3.124, 0.826, 11.786], [4.253, 4.158, 8.493], [2.728, 9.893, 14.346], [7.31, 9.97, 7.141], [1.224, 6.284, 9.984], [9.01, 7.72, 11.114], [4.71, 5.647, 6.268], [8.717, 3.365, 10.199], [0.608, 2.029, 7.914], [0.932, 1.259, 5.404], [1.11, 0.615, 10.115], [3.703, 7.352, 7.946], [3.977, 4.908, 11.053], [5.804, 9.42, 7.209], [5.174, 2.582, 10.51], [8.02, 2.944, 15.16], [8.168, 1.87, 6.759], [0.009, 1.462, 9.295], [9.794, 10.191, 6.636], [6.06, 8.61, 13.741], [1.007, 2.13, 14.068], [2.526, 6.864, 12.164], [0.265, 6.257, 5.515], [1.03, 7.616, 7.588], [5.348, 8.243, 6.141], [2.071, 10.156, 7.058], [5.714, 8.797, 8.713], [7.937, 3.423, 7.132], [10.189, 2.727, 10.214], [8.584, 0.428, 7.383], [2.608, 1.219, 10.303], [4.045, 3.66, 10.033], [1.086, 6.319, 11.617], [6.418, 3.913, 6.956], [10.377, 4.962, 6.422], [2.784, 7.264, 5.531], [4.549, 7.394, 10.565], [10.383, 7.363, 11.957], [6.292, 3.693, 12.538], [4.813, 1.258, 16.88], [0.256, 6.779, 8.753], [6.341, 2.338, 11.639], [7.767, 6.909, 11.807], [2.973, 2.084, 6.835], [9.48, 7.506, 9.522], [0.846, 8.879, 5.188], [8.785, 4.71, 11.035], [8.918, 4.305, 6.178], [0.198, 1.969, 15.542], [3.53, 0.565, 23.748], [10.15, 7.562, 22.284], [6.016, 2.313, 21.984], [8.592, 5.875, 19.631], [6.014, 5.812, 21.991], [4.482, 7.548, 20.249], [9.893, 0.552, 20.204], [7.388, 0.551, 19.926], [6.791, 2.367, 18.299], [4.828, 9.161, 18.203], [0.765, 9.311, 21.992], [7.215, 5.802, 17.9], [0.762, 5.813, 21.997], [0.685, 7.55, 18.091], [4.858, 3.893, 16.593], [2.237, 2.313, 23.376], [5.919, 0.504, 18.404], [8.778, 4.061, 23.752], [8.739, 2.318, 21.788], [7.755, 7.735, 16.365], [9.947, 9.384, 18.256], [3.492, 2.32, 21.792], [6.536, 2.299, 15.128], [10.15, 4.062, 22.281], [3.114, 2.35, 19.776], [8.683, 3.714, 13.872], [8.552, 5.901, 16.088], [8.413, 2.384, 19.685], [6.015, 9.312, 21.989], [2.05, 5.509, 17.918], [9.866, 4.179, 20.052], [3.49, 9.31, 21.795], [3.528, 4.062, 23.75], [8.736, 5.812, 21.796], [2.236, 5.811, 23.381], [3.36, 9.232, 19.644], [2.622, 4.976, 14.869], [8.538, 9.371, 19.697], [2.236, 9.311, 23.379], [0.686, 0.646, 18.601], [8.778, 0.565, 23.742], [8.777, 7.562, 23.754], [7.485, 9.311, 23.377], [9.906, 7.514, 20.066], [10.153, 0.563, 22.275], [6.337, 4.061, 23.802], [3.487, 5.812, 21.794], [7.487, 2.313, 23.372], [3.527, 7.562, 23.749], [4.903, 0.563, 22.278], [6.34, 0.564, 23.802], [1.087, 4.061, 23.808], [3.254, 5.841, 19.678], [7.485, 5.811, 23.379], [4.604, 3.921, 19.836], [3.488, 5.834, 16.363], [1.09, 0.563, 23.802], [1.087, 7.564, 23.812], [6.337, 7.563, 23.804], [9.83, 2.232, 18.28], [0.097, 8.363, 16.149], [4.618, 0.669, 19.984], [4.899, 4.062, 22.277], [8.739, 9.308, 21.794], [7.347, 7.685, 19.524], [2.084, 4.087, 20.03], [0.765, 2.314, 21.989], [4.9, 7.56, 22.278], [2.018, 9.595, 17.958], [6.251, 7.703, 17.785], [8.506, 9.266, 11.33], [1.929, 2.283, 18.182], [5.997, 4.235, 18.334], [10.067, 5.916, 14.897], [2.757, 1.196, 13.633], [0.7, 3.934, 18.411], [8.845, 9.445, 16.191], [0.843, 4.882, 12.361], [3.969, 2.347, 14.582], [4.692, 6.022, 18.162], [7.157, 6.075, 14.355], [0.81, 4.543, 14.298], [7.997, 4.008, 16.369], [7.369, 4.217, 19.89], [0.712, 0.625, 16.298], [7.335, 9.683, 17.769], [7.727, 5.067, 12.641], [1.833, 9.319, 15.946], [2.077, 7.563, 19.571], [9.092, 1.734, 15.454], [7.354, 9.804, 12.84], [8.529, 9.861, 14.372], [2.453, 7.524, 16.55], [2.11, 0.512, 20.046], [9.837, 5.979, 17.879]]}, "structure_after_r2SCAN": {"cell_angstrom": [10.5, 10.5, 29.0], "elements": "Si Si O O Si O O Si O Si Si Si O O O O Si Si O O O O Si O O O O O Si O Si O O O O O Si O Si O Si O O O O O O O O O Si O Si Si Si Si O Si O O O O O Si Si O O O O O O Si O Hf O Hf O O O O O O O O O Hf O Hf Hf O O O O O O Hf Hf O Hf Hf O O O O O O Hf Hf O Hf Hf Hf O O Hf O Hf O O Hf O Hf O O Hf Hf O Hf O O O O O O Hf O O O O Hf O Hf O O Sn O Sn Sc Sc O O O O Sn O O O O Sn Sn O O Sn O O O O", "tags": "01100001000110100010110101011010010101101011100000010111000111101101010122212111112121121221121211112112222111212221222222221211222111221122111111111111111111111111111", "positions_angstrom": [[4.136, 7.156, 6.388], [5.093, 2.867, 15.596], [7.787, 2.383, 10.936], [8.192, 3.64, 8.706], [0.783, 10.255, 6.04], [3.46, 0.611, 9.072], [5.888, 6.121, 8.606], [3.978, 6.467, 11.715], [10.328, 5.417, 7.984], [1.398, 2.364, 6.533], [1.23, 7.497, 5.959], [5.893, 7.348, 14.059], [0.549, 3.773, 15.894], [1.045, 3.868, 6.109], [2.636, 2.867, 10.133], [9.166, 0.664, 8.905], [3.33, 0.616, 7.464], [4.938, 7.411, 9.003], [4.944, 6.526, 13.018], [4.761, 0.127, 6.925], [6.195, 1.12, 12.448], [5.232, 7.373, 15.571], [5.347, 4.935, 7.584], [3.156, 0.866, 11.753], [4.253, 4.158, 8.493], [2.998, 10.296, 14.436], [7.31, 9.97, 7.141], [1.254, 6.355, 9.957], [9.023, 7.883, 11.006], [4.71, 5.647, 6.268], [8.76, 3.442, 10.188], [0.608, 2.029, 7.914], [0.932, 1.259, 5.404], [1.106, 0.635, 10.118], [3.703, 7.352, 7.946], [3.891, 4.978, 11.076], [5.804, 9.42, 7.209], [5.18, 2.715, 10.525], [8.116, 3.294, 15.08], [8.168, 1.87, 6.759], [0.003, 1.474, 9.294], [9.794, 10.191, 6.636], [6.12, 8.833, 13.524], [1.076, 2.344, 13.9], [2.515, 7.017, 12.144], [0.265, 6.257, 5.515], [1.03, 7.616, 7.588], [5.348, 8.243, 6.141], [2.071, 10.156, 7.058], [5.714, 8.797, 8.713], [7.937, 3.423, 7.132], [10.202, 2.75, 10.209], [8.584, 0.428, 7.383], [2.604, 1.244, 10.281], [4.009, 3.733, 10.043], [1.085, 6.488, 11.565], [6.418, 3.913, 6.956], [10.377, 4.962, 6.422], [2.784, 7.264, 5.531], [4.55, 7.432, 10.554], [10.39, 7.549, 11.87], [6.318, 3.938, 12.47], [4.774, 1.732, 16.706], [0.256, 6.779, 8.753], [6.348, 2.538, 11.642], [7.771, 7.073, 11.669], [2.973, 2.084, 6.835], [9.491, 7.57, 9.449], [0.846, 8.879, 5.188], [8.84, 4.839, 10.936], [8.918, 4.305, 6.178], [0.262, 2.262, 15.348], [3.508, 1.017, 23.548], [10.127, 8.014, 22.085], [5.994, 2.765, 21.785], [8.58, 6.302, 19.437], [5.991, 6.264, 21.792], [4.466, 7.989, 20.052], [9.852, 1.009, 20.012], [7.338, 1.004, 19.735], [6.784, 2.815, 18.117], [4.819, 9.589, 18.006], [0.742, 9.763, 21.792], [7.258, 6.221, 17.69], [0.74, 6.266, 21.798], [0.557, 8.091, 18.034], [4.937, 4.343, 16.368], [2.214, 2.766, 23.177], [5.887, 0.942, 18.19], [8.756, 4.514, 23.553], [8.717, 2.77, 21.589], [7.83, 8.154, 16.192], [9.88, 9.87, 18.076], [3.47, 2.772, 21.593], [6.619, 2.684, 15.039], [10.127, 4.515, 22.082], [3.106, 2.778, 19.584], [8.782, 4.021, 13.772], [8.621, 6.306, 15.912], [8.41, 2.83, 19.491], [5.992, 9.764, 21.789], [2.243, 5.711, 17.698], [9.847, 4.619, 19.863], [3.468, 9.763, 21.596], [3.505, 4.514, 23.551], [8.714, 6.264, 21.596], [2.213, 6.264, 23.181], [3.361, 9.636, 19.449], [2.679, 5.331, 14.692], [8.463, 9.844, 19.51], [2.213, 9.763, 23.18], [0.684, 1.091, 18.432], [8.756, 1.017, 23.543], [8.754, 8.015, 23.555], [7.462, 9.763, 23.177], [9.892, 7.995, 19.866], [10.13, 1.015, 22.076], [6.315, 4.513, 23.602], [3.465, 6.264, 21.595], [7.464, 2.766, 23.173], [3.505, 8.014, 23.55], [4.88, 1.015, 22.078], [6.317, 1.017, 23.602], [1.065, 4.513, 23.608], [3.27, 6.232, 19.465], [7.462, 6.263, 23.18], [4.599, 4.351, 19.633], [3.539, 6.2, 16.177], [1.067, 1.016, 23.603], [1.064, 8.017, 23.612], [6.314, 8.015, 23.605], [9.835, 2.673, 18.105], [0.1, 8.756, 16.027], [4.596, 1.094, 19.779], [4.876, 4.514, 22.077], [8.716, 9.761, 21.594], [7.352, 8.121, 19.303], [2.061, 4.497, 19.88], [0.742, 2.766, 21.789], [4.877, 8.012, 22.079], [1.968, 9.957, 17.844], [6.258, 8.128, 17.538], [8.524, 9.433, 11.186], [1.927, 2.699, 17.995], [6.007, 4.681, 18.14], [10.172, 6.303, 14.779], [2.876, 1.501, 13.535], [0.722, 4.366, 18.227], [8.862, 9.896, 16.005], [0.812, 5.051, 12.277], [4.08, 2.777, 14.334], [4.769, 6.456, 18.002], [7.224, 6.354, 14.233], [0.858, 4.879, 14.208], [8.157, 4.39, 16.254], [7.35, 4.67, 19.711], [0.767, 0.959, 16.166], [7.307, 10.14, 17.546], [7.773, 5.273, 12.518], [1.868, 9.64, 15.824], [2.069, 7.916, 19.353], [9.146, 2.036, 15.345], [7.393, 10.058, 12.669], [8.606, 10.211, 14.151], [2.517, 7.879, 16.381], [2.086, 0.955, 19.877], [9.9, 6.394, 17.738]]}, "run_times": ["melt and quench of 2 cells with the learned potential PET-MAD, 64 runs (167 atoms): 2,119 to 5,516 s each on 4 vCPUs (AMD EPYC, Intel Xeon).", "r²SCAN relaxation, 127 runs (167 atoms): 116 to 1,240 s each on 16 vCPUs (AMD EPYC, Intel Xeon).", "HSE06 single point, 4 runs (167 atoms): 439 to 842 s each on 16 vCPUs (AMD EPYC, Intel Xeon)."]}